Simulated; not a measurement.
{"formula": "TlTa(AsO4)2", "space_group": "P-3m1", "property": "spin–orbit splittings at the band edges", "method": {"name": "r²SCAN with spin–orbit coupling", "program": "dft", "known_error": "In our tests on 11 semiconductors with no atom heavier than tellurium, r²SCAN's split-off energies were typically 5% under the measured ones (in Carrier and Wei, arXiv:cond-mat/0403409), while its gaps are usually too narrow, and its spin splittings have had only one test against measurement (Sakano et al., arXiv:1205.3005)."}, "notes": ["The bands, and so the gap, were made self-consistent with spin–orbit coupling, with no atom moved.", "The crystal has an inversion, which with time reversal keeps every level twofold, so no band's spins are split.", "The remaining notes are on the crystal's structure and ground state.", "In a wide-gap oxide of Ti, V, Nb, Ta, Mo or W, the gap in r²SCAN is typically 0 to 15% below the measured edge of absorption, by our tests."], "caution": "Some of these results are doubtful; see the notes after them.", "structure": {"cell": {"a": 5.423, "c": 8.033}, "sites": [["Tl", "1a", 0, 0, 0], ["Ta", "1b", 0, 0, 0.5], ["As", "2d", "1/3", "2/3", 0.2713], ["O", "2d", "1/3", "2/3", 0.0691], ["O", "6i", 0.1675, 0.8325, 0.3555]], "relaxed_in": "r²SCAN", "starting_structure": "a calculated one from the Alexandria database"}, "values": {"r²SCAN_gap_without_the_coupling_eV": 3.69, "r²SCAN_gap_with_the_coupling_eV": 3.62, "valence_top_at": "L", "conduction_bottom_at": "A", "valence_spin_splitting_meV": 0, "valence_spin_splitting_coefficient_α_eV_Å": 0, "conduction_spin_splitting_meV": 0, "conduction_spin_splitting_coefficient_α_eV_Å": 0}, "ground_state": {"method": "r²SCAN", "program": "dft", "energy_above_hull_meV_per_atom": 38, "magnetic_order": "none"}, "notes_on_the_results": {"notes": ["Without the coupling, the conduction edge at A has three levels within 492 meV. With it, the second pair of levels there lies 484 meV higher than the first, and the third 694 meV higher. The closest fit to one threefold level has a split-off energy of 378 meV. That doesn't count as a value, since levels so far apart may be unrelated, and fit by chance.", "Without the coupling, the valence edge isn't a threefold level that lies clear of the other bands, so it gets no split-off energy."]}, "run_times": {"this_property": ["r²SCAN+SOC single point with band energies (12 atoms, 75 k-points, with a search for the band edges over many further k-points): 11 s on 16 vCPUs (Intel Xeon)."]}}